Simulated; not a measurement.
{"formula": "LaFe4Zn8", "space_group": "I4/mmm", "property": "altermagnetism and spin splitting", "method": {"name": "r²SCAN", "program": "dft", "known_error": "Its classing of a given order agreed with a second analysis for all 137 antiferromagnets in our tests, so it is as sure as the calculated order and structure."}, "notes": ["The remaining notes are on the crystal's structure and ground state.", "r²SCAN puts the magnetic metals Cr, Fe and Co too low in energy beside many of their compounds, so one that has been made can seem unstable, most of all where that element is among its competing phases.", "r²SCAN can give a metal moments that are too large, or that the real one lacks, and can choose the wrong order."], "caution": "Some of these results are doubtful; see the notes after them.", "structure": {"cell": {"a": 8.9, "c": 4.977}, "sites": [["La", "2a", 0, 0, 0], ["Fe", "8f", 0.25, 0.25, 0.25], ["Zn", "8i", 0.3473, 0, 0], ["Zn", "8j", 0.263, 0.5, 0]], "relaxed_in": "r²SCAN", "starting_structure": "a guess, made by putting other elements into a known structure and scaling its cell"}, "values": {"is_altermagnet": false, "largest_spin_moment_within_a_sphere_μB": 2.69, "best_other_order_less_best_altermagnet_meV_per_magnetic_atom": -2.8}, "ground_state": {"method": "r²SCAN", "program": "dft", "energy_above_hull_meV_per_atom": 141, "magnetic_order": "antiferromagnetic"}, "notes_on_the_results": {"notes": ["In the calculated order, spins are parallel out to 2.49 Å, and opposed in half of the Fe–Fe pairs at 4.45 Å and in none at 4.98 Å. The real crystal's pattern can be another.", "It isn't an altermagnet, since a translation takes one spin's atoms to the other's, which makes the two spins' bands the same at every k-point. Of the orders that were searched, the best altermagnet lies within 4 meV per Fe of it, which is too close to rank. That compares the best order of each sort on the structure and k-points of the search's rougher runs, and so leaves out what each gains by relaxing.", "The remaining notes are on the crystal's structure and ground state.", "In its magnetic order, a distortion shifts atoms by up to 0.01 Å, which is averaged out in the structure that is given."]}}